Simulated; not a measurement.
{"formula": "Cu2Mn3TiS8", "space_group": "R-3m", "property": "relaxed structure and formation energy", "method": {"name": "r²SCAN", "program": "dft", "known_error": "On magnetic metals in our tests, it missed measured formation enthalpies by 0.08 eV per atom and volumes by 2% on average. Its competing phases and elements may have used any of our builds. Put on one zero, their energies agreed within 0.13 meV per atom in nine of ten, but about one magnetic run in fifty ended in another state."}, "notes": ["A learned potential took the relaxation's first steps, and DFT finished it. No distortion of lower symmetry was looked for, except any that an order of spins or orbitals brings, so the crystal may be unstable against one.", "The hull is built from a list of measured and predicted phases of these elements, in the same method. Most of those were relaxed by a learned potential and then loosely by DFT, which in a few left the potential's cell as it was.", "In our tests the cohesive energies of 22 transition metals missed by 0.4 eV per atom on average, and a compound carries its elements' errors in proportion.", "The states at the Fermi level are averaged over about 0.1 eV.", "A label such as S1 counts that element's sites, in the structure's order.", "Our list of phases has no other structure of this formula, so none was compared.", "Without a U, r²SCAN can turn an insulating sulfide or selenide with moments into a metal, as r²SCAN did GaV₄S₈ in our tests, though most such metals had no gap in HSE06 either.", "r²SCAN can give a metal moments that are too large, or that the real one lacks, and can choose the wrong order."], "structure": {"cell": {"a": 7.067, "c": 17.031}, "sites": [["Cu", "6c", 0, 0, 0.376], ["Mn", "9d", 0.5, 0, 0.5], ["Ti", "3a", 0, 0, 0], ["S", "6c", 0, 0, 0.244], ["S", "18h", 0.1586, 0.8414, 0.0859]], "relaxed_in": "r²SCAN", "before_relaxation": {"source": "a calculated one, made by putting other elements into a structure from the Materials Project or the Crystallography Open Database and relaxing it with the learned potential PET-OMat", "space_group": "R-3m", "cell": {"a": 6.96, "c": 16.798}, "sites": [["Cu", "6c", 0, 0, 0.3745], ["Mn", "9d", 0.5, 0, 0.5], ["Ti", "3a", 0, 0, 0], ["S", "6c", 0, 0, 0.2403], ["S", "18h", 0.1588, 0.8412, 0.0892]]}}, "values": {"formation_energy_eV_per_atom": -0.929, "energy_above_hull_meV_per_atom": 5, "cohesive_energy_eV_per_atom": 4.2, "band_gap_eV": 0.0, "states_at_fermi_level_per_eV_per_atom": 0.39, "unenhanced_sommerfeld_coefficient_mJ_per_K2_per_mol_of_atoms": 0.92, "density_g_per_cm3": 4.03, "volume_Å3_per_atom": 17.54, "magnetic_order": "ferromagnetic", "kind_of_order_is_decided_in_this_method": true, "net_moment_μB_per_formula_unit": 11.0, "dimensions_of_bonding": 3, "is_polar": false, "nearest_neighbours_Å": {"Cu–S": 2.25, "Mn–S": 2.42, "Ti–S": 2.43}, "neighbours": {"Cu": "4 S (1 at 2.25 and 3 at 2.26 Å) [CuS₄ tetrahedron]", "Mn": "6 S (4 at 2.42 and 2 at 2.43 Å) [MnS₆ octahedron, angles 86 to 94°]", "Ti": "6 S at 2.43 Å [TiS₆ octahedron]", "S1": "1 Cu at 2.25 Å and 3 Mn at 2.43 Å", "S2": "1 Cu at 2.26 Å, 2 Mn at 2.42 Å and 1 Ti at 2.43 Å"}, "shortest_distances_of_other_pairs_Å": {"Mn–Ti": 3.5, "Mn–Mn": 3.53}, "lowest_mixture_of_other_formulas": [{"formula": "CuMn2S4", "space_group": "Fd-3m", "share_of_atoms": 0.667, "formation_energy_eV_per_atom": -0.788, "structure_is_by_analogy": true}, {"formula": "Cu2MnTi3S8", "space_group": "R-3m", "share_of_atoms": 0.333, "formation_energy_eV_per_atom": -1.228, "structure_is_from": "the Materials Project"}], "energy_above_that_mixture_meV_per_atom": 5}, "notes_on_the_results": {"notes": ["Through its 4 S, Cu shares corners with 9 Mn and 3 Ti. Through its 6 S, Mn shares edges with 4 Mn and 2 Ti, and corners with 6 Cu. Through its 6 S, Ti shares edges with 6 Mn, and corners with 6 Cu.", "The formation energy is relative to fcc Cu, antiferromagnetic δ-Mn (lower in r²SCAN than its usual form), ω-Ti (lower in r²SCAN than its usual form) and orthorhombic S₈."]}, "run_times": {"relaxation_and_ground_state": ["The learned potential PET-OMat, first guess at the structure, which DFT may not use (14 atoms): 9 s on 4 vCPUs (AMD EPYC).", "r²SCAN single point, 7 runs (spin-polarised): from 13 s (14 atoms, 6×6×6 k-mesh, light settings) to 38 s (14 atoms, 7×7×7 k-mesh) on 4 vCPUs, summing to 2.9 min.", "r²SCAN single point, 3 runs (spin-polarised, light settings): from 4 s (56 atoms, 64 k-points) to 4 s (28 atoms, 108 k-points) on one H100 GPU, summing to 11 s.", "r²SCAN single point, 2 runs (28 atoms, 108 k-points, spin-polarised, light settings): 35 to 54 s each on 16 vCPUs.", "r²SCAN relaxation, 2 runs (14 atoms, spin-polarised, 6 steps): 14 s (6×6×6 k-mesh) and 27 s (196 k-points) on 16 vCPUs (AMD EPYC).", "r²SCAN single point with band energies (14 atoms, 7×7×7 k-mesh, bands at 111 k-points, spin-polarised): 3 s on one H100 GPU.", "r²SCAN single point with band energies (14 atoms, 7×7×7 k-mesh, bands at 3 k-points, spin-polarised): 37 s on 4 vCPUs (Intel Xeon 6975P-C).", "Together these used 49 vCPU-minutes and 15 s of an H100."]}}